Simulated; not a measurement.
{"formula": "Ag2Au8Sb", "space_group": "P4/mmm", "property": "plasma frequency and Fermi velocity", "method": {"name": "r²SCAN", "program": "The DFT code and BoltzTraP2 26.3.1", "known_error": "In our tests on 28 metals, its plasma frequencies missed the measured ones by 13% in the median and were mostly too high, most of all in the magnets Fe and FeSn, at 1.7 and 2.6 times the measured."}, "notes": ["BoltzTraP2 interpolated the bands from 624 irreducible k-points. The sums over the Fermi surface are at 300 K, without spin–orbit coupling. The plasma frequency is Drude's, unscreened. All electrons are taken to have one mean free path λ, which isn't calculated. Correlations that make electrons heavier are left out."], "values": {"plasma_frequency_eV": 6.34, "rms_fermi_velocity_1e5_m_per_s": 9.73, "resistivity_times_mean_free_path_1e-16_ohm_m2": 12.7, "lowest_plasma_frequency_eV": 6.14, "highest_plasma_frequency_eV": 6.71, "resistivity_times_mean_free_path_along_best_axis_1e-16_ohm_m2": 11.9, "resistivity_times_mean_free_path_along_worst_axis_1e-16_ohm_m2": 13.2}, "structure": {"cell": {"a": 4.087, "c": 12.428}, "sites": [["Ag", "2g", 0, 0, 0.3319], ["Au", "2e", 0, 0.5, 0.5], ["Au", "2h", 0.5, 0.5, 0.3329], ["Au", "4i", 0, 0.5, 0.1631], ["Sb", "1a", 0, 0, 0]], "relaxed_in": "r²SCAN", "starting_structure": "a calculated one from the Alexandria database"}, "ground_state": {"method": "r²SCAN", "program": "dft", "energy_above_hull_meV_per_atom": 50, "magnetic_order": "none"}, "notes_on_the_results": {"notes": ["The plasma frequency is 6.14 eV in the ab plane and 6.71 along c, with a root mean square of 6.34. On their own k-mesh, these sums have 0.31 states per eV and atom at the Fermi level.", "The resistivity times λ is 13.2 × 10⁻¹⁶ Ω m² in the ab plane and 11.9 along c, with a harmonic mean of 12.7."]}, "run_times": {"this_property": ["r²SCAN single point with band energies (11 atoms, 200 k-points, bands at 50 k-points): 21 s on 4 vCPUs (AMD EPYC).", "r²SCAN single point with band energies, 6 runs (11 atoms, 200 k-points): from 11 s (bands at 110 k-points) to 28 s (bands at 624 k-points) on 16 vCPUs (AMD EPYC), summing to 2.2 min.", "BoltzTraP2, band interpolation and Boltzmann transport, 4 runs (11 atoms, 7 bands): from 15 s (243 irreducible k-points) to 23 s (50 irreducible k-points) on 4 vCPUs (Intel Xeon), summing to 73 s.", "Together these used 41 vCPU-minutes."]}}